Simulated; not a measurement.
{"series": "NH₂ on the dangling bonds in a stack of Si₃N₄ on the polar faces of Al₀.₂₅Ga₀.₇₅N", "what_changes": "the site", "about": "These values are gathered from the members' own records, and the series may have further members that aren't given here. A pair of members is compared in the methods that have both. The methods disagree on it if two put it in opposite orders, each by more than any stated margin, and it's otherwise too close to tell if one is within that margin. Signs are counted likewise. A percentage is null where the mean size is within the margin. Agreement between methods doesn't show that they're right.", "quantities": [{"quantity": "the binding energy against the free atoms or radicals, in eV, with the Fermi level at mid-gap in Al₀.₂₅Ga₀.₇₅N", "methods_and_checks": ["Plane-wave PAW DFT, with waves that fade out about a cutoff of 510 eV and end at 561, the one k-point (¼, ¼, ¼) and 0.01 eV of Gaussian smearing. The meta-GGA r²SCAN and the screened hybrid HSE06 each relaxed all the atoms, at a fixed lattice. The learned potential PET-MAD proposed the forms. Each defect is in its lowest held charge, and a group such as OH is whole unless a note says otherwise. A layer's band edges are calculated apart, in the same functional on a k-mesh, and lined up by the potential at its inner atoms. They are the bulk material's, and lack a thin layer's confinement, though a monolayer's are those of the lone sheet. A crystal's have r²SCAN's shift from spin–orbit coupling, which nothing else has, and a glass's lie in the tails of its bands. Against 10 measured activation energies of H₂'s reaction with dangling bonds and of the H's loss, with zero-point terms, HSE06 was 0.35 eV off on average (16% of their size). That missed our marks, but beat predicting no change between like cases. The others' mean misses were: HISS 0.36 eV (17%), r²SCAN 0.39 eV (18%). At the Si and Ge of a channel, its barriers counted from H₂ in the gas were on average 0.33 eV too low (21%), and its energies to free an H atom 0.48 eV too high (18%). Some of the measured barriers count from H₂ dissolved in the oxide, which could move that first error by 0.1 eV (6%) either way. Those are all in Si, SiGe, SiC or SiO₂, and no other material's, passivant's or step's energy was checked. r²SCAN's anharmonic X–H stretches were on average 2.6% from 12 measured ones, some of them on free surfaces. That failed our check, as it did no better between like cases than predicting no change. Against 10 measured levels of dangling bonds at Si and SiC under SiO₂, HSE06 was 0.58 eV off on average (28% of the gap). That failed our check, as it did no better between like cases than predicting no change. On Si its +1/0 levels were on average 0.31 eV too low (28%), and its 0/−1 levels 0.13 eV too high (12%). On SiC those of a C adatom over a second-layer C, which may not be the measured centre, were 2.01 eV too high (62%). On the hollow site, which was tried afterwards, its +1/0 level was 0.43 eV too low (13%), and its 0/−1 level 0.92 eV too high (28%). Against 46 measured levels of main-group defects in bulk crystals, placed in the middle of such stacks' channels, HSE06 gave a value for 43, and was 0.13 eV off on average (7% of the gap). That missed our marks, but beat predicting no change between like cases. Against 24 measured levels of transition metals placed likewise, HSE06 was 0.18 eV off on average (13% of the gap). That passed our check. Against 9 measured levels in insulators, which are less surely assigned, HSE06 gave a value for 7, and was 0.54 eV off on average (8% of the insulator's calculated gap), mostly too low. That missed our marks, but beat predicting no change between like cases. Against 36 measured valence offsets at insulators, HSE06 was 0.73 eV off on average (36% of their size), mostly too low. That missed our marks, but beat predicting no change between like cases. HSE06's isotropic hyperfine couplings were a median of 22% from 9 measured ones. That missed our marks, but beat predicting no change between like cases. For Si₃N₄ on the polar faces of Al₀.₂₅Ga₀.₇₅N, the HSE06 barrier for holes from Al₀.₂₅Ga₀.₇₅N into amorphous Si₃N₄, at its (0001) face, is 0.83 eV (19% of the latter layer's calculated gap) under one laboratory's measurement. For Si₃N₄ on the polar faces of Al₀.₂₅Ga₀.₇₅N, the HSE06 barrier for electrons from Al₀.₂₅Ga₀.₇₅N into amorphous Si₃N₄, at its (0001) face, is 0.70 eV (94%) over one laboratory's measurement. At the nitride's K centre (a dangling bond on Si with three N behind it), HSE06 had the neutral's spin on that Si, as measured, at 6 of 6 sites, and the measured negative U at 2 of 6 sites (with no value at 1). The mean of its two levels was 1.22 eV too low (27% of the gap). This is no independent check. "], "members": [{"member": "a dangling bond on Al, backed by three N, at H159, 0.7 Å into the Al₀.₂₅Ga₀.₇₅N from interface 1, the metal face, (0001), of Al₀.₂₅Ga₀.₇₅N under Si₃N₄", "note": "At mid-gap HSE06 has the charge +1 when bare, and 0 with the passivant. The stack was built round an H atom at this site, so a larger passivant may have less room than one that was there as the insulator grew.", "HSE06": 2.17, "HISS": 2.34, "r²SCAN": 2.52}, {"member": "a dangling bond on Ga, backed by three N, at H160, 0.6 Å into the Al₀.₂₅Ga₀.₇₅N from interface 1, the metal face, (0001), of Al₀.₂₅Ga₀.₇₅N under Si₃N₄", "note": "At mid-gap HSE06 has the charge +1 when bare, and 0 with the passivant. The stack was built round an H atom at this site, so a larger passivant may have less room than one that was there as the insulator grew. In HSE06 the passivant isn't only a cap, as it also bonds to other atoms: in charge +2, +1 and 0, Si201. Such a charge's energies aren't those of one bond. Bare: In HSE06's charge −1 every held start rebonded, so that the defect left the site at which it was made, or spread into the glass. A level to a charge that stayed includes that rearrangement, which needn't be undone when the carrier returns. ", "HSE06": 3.54, "HISS": 3.67, "r²SCAN": 3.88}, {"member": "a dangling bond on Si, backed by three N, at H166, 5.1 Å into the amorphous Si₃N₄ from interface 2, the N face, (000-1), of Al₀.₂₅Ga₀.₇₅N under Si₃N₄", "note": "The stack was built round an H atom at this site, so a larger passivant may have less room than one that was there as the insulator grew.", "HSE06": 4.2, "HISS": 4.39, "r²SCAN": 4.25}, {"member": "a dangling bond on Si, backed by three N, at H168, 1.0 Å into the amorphous Si₃N₄ from interface 2, the N face, (000-1), of Al₀.₂₅Ga₀.₇₅N under Si₃N₄", "note": "At mid-gap HSE06 has the charge +1 when bare, and 0 with the passivant. The stack was built round an H atom at this site, so a larger passivant may have less room than one that was there as the insulator grew.", "HSE06": 2.87, "HISS": 3.15, "r²SCAN": 3.18}], "agreement": {"margin": 0.05, "all methods": {"on_each_member's_sign": {"agree": 4, "disagree": 0}, "on_each_pair's_order": {"agree": 6, "disagree": 0}}, "HISS against HSE06": {"on_each_member's_sign": {"agree": 4, "disagree": 0}, "on_each_pair's_order": {"agree": 6, "disagree": 0}, "mean_difference": 0.192, "mean_absolute_difference_as_percent_of_the_mean_size": 6.0, "mean_absolute_difference_in_changes_between_members_as_percent_of_their_mean_size": 7.0}, "r²SCAN against HSE06": {"on_each_member's_sign": {"agree": 4, "disagree": 0}, "on_each_pair's_order": {"agree": 6, "disagree": 0}, "mean_difference": 0.262, "mean_absolute_difference_as_percent_of_the_mean_size": 8.2, "mean_absolute_difference_in_changes_between_members_as_percent_of_their_mean_size": 13.8}}}, {"quantity": "the energy that passivation takes up, in eV, with atoms exchanged with their elements and the Fermi level at mid-gap in Al₀.₂₅Ga₀.₇₅N", "methods_and_checks": ["Plane-wave PAW DFT, with waves that fade out about a cutoff of 510 eV and end at 561, the one k-point (¼, ¼, ¼) and 0.01 eV of Gaussian smearing. The meta-GGA r²SCAN and the screened hybrid HSE06 each relaxed all the atoms, at a fixed lattice. The learned potential PET-MAD proposed the forms. Each defect is in its lowest held charge, and a group such as OH is whole unless a note says otherwise. A layer's band edges are calculated apart, in the same functional on a k-mesh, and lined up by the potential at its inner atoms. They are the bulk material's, and lack a thin layer's confinement, though a monolayer's are those of the lone sheet. A crystal's have r²SCAN's shift from spin–orbit coupling, which nothing else has, and a glass's lie in the tails of its bands. Against 10 measured activation energies of H₂'s reaction with dangling bonds and of the H's loss, with zero-point terms, HSE06 was 0.35 eV off on average (16% of their size). That missed our marks, but beat predicting no change between like cases. The others' mean misses were: HISS 0.36 eV (17%), r²SCAN 0.39 eV (18%). At the Si and Ge of a channel, its barriers counted from H₂ in the gas were on average 0.33 eV too low (21%), and its energies to free an H atom 0.48 eV too high (18%). Some of the measured barriers count from H₂ dissolved in the oxide, which could move that first error by 0.1 eV (6%) either way. Those are all in Si, SiGe, SiC or SiO₂, and no other material's, passivant's or step's energy was checked. r²SCAN's anharmonic X–H stretches were on average 2.6% from 12 measured ones, some of them on free surfaces. That failed our check, as it did no better between like cases than predicting no change. Against 10 measured levels of dangling bonds at Si and SiC under SiO₂, HSE06 was 0.58 eV off on average (28% of the gap). That failed our check, as it did no better between like cases than predicting no change. On Si its +1/0 levels were on average 0.31 eV too low (28%), and its 0/−1 levels 0.13 eV too high (12%). On SiC those of a C adatom over a second-layer C, which may not be the measured centre, were 2.01 eV too high (62%). On the hollow site, which was tried afterwards, its +1/0 level was 0.43 eV too low (13%), and its 0/−1 level 0.92 eV too high (28%). Against 46 measured levels of main-group defects in bulk crystals, placed in the middle of such stacks' channels, HSE06 gave a value for 43, and was 0.13 eV off on average (7% of the gap). That missed our marks, but beat predicting no change between like cases. Against 24 measured levels of transition metals placed likewise, HSE06 was 0.18 eV off on average (13% of the gap). That passed our check. Against 9 measured levels in insulators, which are less surely assigned, HSE06 gave a value for 7, and was 0.54 eV off on average (8% of the insulator's calculated gap), mostly too low. That missed our marks, but beat predicting no change between like cases. Against 36 measured valence offsets at insulators, HSE06 was 0.73 eV off on average (36% of their size), mostly too low. That missed our marks, but beat predicting no change between like cases. HSE06's isotropic hyperfine couplings were a median of 22% from 9 measured ones. That missed our marks, but beat predicting no change between like cases. For Si₃N₄ on the polar faces of Al₀.₂₅Ga₀.₇₅N, the HSE06 barrier for holes from Al₀.₂₅Ga₀.₇₅N into amorphous Si₃N₄, at its (0001) face, is 0.83 eV (19% of the latter layer's calculated gap) under one laboratory's measurement. For Si₃N₄ on the polar faces of Al₀.₂₅Ga₀.₇₅N, the HSE06 barrier for electrons from Al₀.₂₅Ga₀.₇₅N into amorphous Si₃N₄, at its (0001) face, is 0.70 eV (94%) over one laboratory's measurement. At the nitride's K centre (a dangling bond on Si with three N behind it), HSE06 had the neutral's spin on that Si, as measured, at 6 of 6 sites, and the measured negative U at 2 of 6 sites (with no value at 1). The mean of its two levels was 1.22 eV too low (27% of the gap). This is no independent check. "], "members": [{"member": "a dangling bond on Al, backed by three N, at H159, 0.7 Å into the Al₀.₂₅Ga₀.₇₅N from interface 1, the metal face, (0001), of Al₀.₂₅Ga₀.₇₅N under Si₃N₄", "note": "At mid-gap HSE06 has the charge +1 when bare, and 0 with the passivant. The stack was built round an H atom at this site, so a larger passivant may have less room than one that was there as the insulator grew.", "HSE06": -0.69, "HISS": -0.99, "r²SCAN": -1.03}, {"member": "a dangling bond on Ga, backed by three N, at H160, 0.6 Å into the Al₀.₂₅Ga₀.₇₅N from interface 1, the metal face, (0001), of Al₀.₂₅Ga₀.₇₅N under Si₃N₄", "note": "At mid-gap HSE06 has the charge +1 when bare, and 0 with the passivant. The stack was built round an H atom at this site, so a larger passivant may have less room than one that was there as the insulator grew. In HSE06 the passivant isn't only a cap, as it also bonds to other atoms: in charge +2, +1 and 0, Si201. Such a charge's energies aren't those of one bond. Bare: In HSE06's charge −1 every held start rebonded, so that the defect left the site at which it was made, or spread into the glass. A level to a charge that stayed includes that rearrangement, which needn't be undone when the carrier returns. ", "HSE06": -2.06, "HISS": -2.32, "r²SCAN": -2.4}, {"member": "a dangling bond on Si, backed by three N, at H166, 5.1 Å into the amorphous Si₃N₄ from interface 2, the N face, (000-1), of Al₀.₂₅Ga₀.₇₅N under Si₃N₄", "note": "The stack was built round an H atom at this site, so a larger passivant may have less room than one that was there as the insulator grew.", "HSE06": -2.72, "HISS": -3.04, "r²SCAN": -2.76}, {"member": "a dangling bond on Si, backed by three N, at H168, 1.0 Å into the amorphous Si₃N₄ from interface 2, the N face, (000-1), of Al₀.₂₅Ga₀.₇₅N under Si₃N₄", "note": "At mid-gap HSE06 has the charge +1 when bare, and 0 with the passivant. The stack was built round an H atom at this site, so a larger passivant may have less room than one that was there as the insulator grew.", "HSE06": -1.39, "HISS": -1.79, "r²SCAN": -1.69}], "agreement": {"margin": 0.05, "all methods": {"on_each_member's_sign": {"agree": 4, "disagree": 0}, "on_each_pair's_order": {"agree": 6, "disagree": 0}}, "HISS against HSE06": {"on_each_member's_sign": {"agree": 4, "disagree": 0}, "on_each_pair's_order": {"agree": 6, "disagree": 0}, "mean_difference": -0.32, "mean_absolute_difference_as_percent_of_the_mean_size": 18.7, "mean_absolute_difference_in_changes_between_members_as_percent_of_their_mean_size": 6.5}, "r²SCAN against HSE06": {"on_each_member's_sign": {"agree": 4, "disagree": 0}, "on_each_pair's_order": {"agree": 6, "disagree": 0}, "mean_difference": -0.255, "mean_absolute_difference_as_percent_of_the_mean_size": 14.9, "mean_absolute_difference_in_changes_between_members_as_percent_of_their_mean_size": 13.9}}}]}